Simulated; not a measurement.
{"formula": "IrPSe", "space_group": "Pmn2_1", "property": "orbital make-up of the electronic states", "method": {"name": "r²SCAN, with Löwdin's projections of the states", "program": "our DFT code", "known_error": "In our tests on 61 crystals, our DFT code and VASP agreed within 0.05 eV on a centre and 1 point on a share nine times in ten, but another choice of orbitals often changes a share by 10 to 60% of itself, and typically moves a centre by 0.1 eV, or by 0.3 for an early metal's d and 0.7 for a metal's p."}, "notes": ["Our DFT code projects the states on free atoms' orbitals, made orthogonal by Löwdin's method, and our own script averages over energy, so counts and shares are approximate.", "A shell's centre is the mean energy of the middle 80% of its filled states, over all its element's atoms, and its marks are the means around their 10% and 90% points. Its count includes its share of the bonds, so a formally empty shell has one too.", "Energies are from the valence-band top, and states are counted down to −12 eV, or −17 for P 3p and Se 4p. A shell may have gaps between its marks, so its centre is a mean and needn't be a level. Weight in a distant band can pull a mark far out, and the centre too.", "The shares of the highest filled and the lowest empty state are means over any states that are degenerate with them. Those within 0.3 eV can differ, since a flatter band nearby can outweigh that state.", "The rest of the states lies in shells that aren't named, such as most elements' outer s, or in no orbital, as between the atoms. Most metals' empty p shells aren't projected on, so their neighbours' counts and shares take in part of that weight.", "These states are calculated without spin–orbit coupling, which would split Ir 5d and Se 4p."], "caution": "The crystal's structure or ground state is in some doubt; see the notes after the results.", "structure": {"cell": {"a": 3.687, "b": 4.769, "c": 5.824}, "sites": [["Ir", "2a", 0, 0.2242, 0], ["P", "2a", 0, 0.0421, 0.3725], ["Se", "2a", 0, 0.4426, 0.6112]], "relaxed_in": "r²SCAN", "starting_structure": "a calculated one from the Alexandria database"}, "values": {"filled_shells": {"Ir 5d": {"electrons_per_atom": 7.9, "centre_eV": -3.35, "lower_mark_eV": -6.3, "upper_mark_eV": -1.5}, "P 3p": {"electrons_per_atom": 3.3, "centre_eV": -4.42, "lower_mark_eV": -8.0, "upper_mark_eV": -1.5}, "Se 4p": {"electrons_per_atom": 4.3, "centre_eV": -4.52, "lower_mark_eV": -7.8, "upper_mark_eV": -1.2}}, "shares_within_0.3_eV_of_the_valence_band_top_percent": {"Se 4p": 51, "P 3p": 24, "Ir 5d": 20, "the rest": 5}, "shares_within_0.3_eV_of_the_conduction_band_bottom_percent": {"Ir 5d": 56, "P 3p": 11, "Se 4p": 8, "the rest": 25}, "shares_of_the_highest_filled_state_percent": {"Se 4p": 56, "P 3p": 24, "Ir 5d": 16, "the rest": 5}, "shares_of_the_lowest_empty_state_percent": {"Ir 5d": 66, "Se 4p": 4, "P 3p": 2, "the rest": 28}}, "ground_state": {"method": "r²SCAN", "program": "our DFT code", "energy_above_hull_meV_per_atom": 48, "magnetic_order": "none"}, "notes_on_the_results": {"notes": ["The remaining notes are on the crystal's structure and ground state.", "The crystal lies 48 meV per atom above another structure of this formula, one from our own calculations in space group Pca2_1.", "At its size, the gap in r²SCAN is typically 20 to 40% too narrow, by our tests, and can be under half the real one."]}, "run_times": {"this_property": ["Our DFT code, r²SCAN single point with density of states (6 atoms, 210 k-points, 1,800-point k-mesh for the density of states): 24 s on 16 vCPUs (Intel Xeon)."]}}